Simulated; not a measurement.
{"subject": "A step of wet etching: the Ga–N bond of Ga(OH)₂(H₂O)–NHGa(OH)₂(H₂O), attacked in water by HF₂⁻ with NH₄⁺, with 3 further water molecules", "context": "The cluster is a free molecule that stands for one site of GaN, with no lattice to hold it. A metal starts with at most four neighbours here, fewer than it has in many solids, and so may react far more easily than its film. Its levels include its uptake of water, which is taken to be fast, so they aren't like for like with a nonmetal's. It can take up only the case's own few waters, which it shares with any second metal, so it may still have too few. The etchant is met in buffered HF. Clusters and etchants are crossed systematically, so this needn't be a workable etch, and one step's rate isn't a film's etch rate.", "cluster_smiles": "[OH][Ga]([OH])(<-[OH2])[NH:2][Ga:1]([OH])([OH])<-[OH2]", "etchant_smiles": "[F-:3].F.[NH4+]", "numbered_atoms": "1 is the centre, 2 leaves it, and 3 or an atom like it attacks. Protons on N, O, S and halogens are free to move, so the names are of the starting forms.", "total_charge": 0, "method": {"search": "A learned potential (OrbMol-v2), with a correction for the solvent that we fitted to DFT, searched at random for the complexes, intermediates and saddles, with protons passing directly or by way of the other molecules. It kept only paths on which the named etchant breaks the named bond, though a water may bind the centre too, and which leave the cluster's other bonds whole. So an attack by another of the molecules, on another bond or on a capping group may be faster. It also left out structures with a further bridge to a metal, which can be much lower. Most of that search ran on a quicker network that we taught to copy the potential, which then refined the lowest. A second search tried more of the waters on each metal, and other ways of sharing them and their protons, at the minima and saddles of the likelier paths, and a third did so again at those that then seemed to decide the barrier. DFT converged those that seemed clearly lower, and ωB97M-V chose among them. B3LYP-D4 binds each of a metal's ligands about 10 kJ/mol more weakly than ωB97M-V. That, and its liking for H₃O⁺, were then allowed for in choosing those forms, the paths and the side wells. All structures are closed shells, so no path by way of radicals, or of the solid's own electrons and holes, was searched.", "structures_and_vibrations": "B3LYP-D4 in PySCF, in a C-PCM continuum of water with SMD's radii (but at least 2 Å for metals), then converged the lowest candidates, followed each saddle downhill to both its ends by relaxations in short steps, and gave the vibrations, by differences of its forces. Its basis is def2-SVP on H to F, and def2-TZVP on heavier atoms without the main groups' f functions, with diffuse functions on N, chalcogens and halogens. Every structure, vibration and energy here is from DFT or beyond. ", "energies": "Final energies are single points by PySCF, in the def2-TZVPD basis with density fitting, in SMD's continuum of water at 25 °C, with SMD18's radii for Br and I and at least 2 Å for each metal. Elements past Kr have def2's scalar-relativistic core potentials, and there is no other relativity, no spin–orbit coupling and no counterpoise correction. The second continuum is C-PCM, with 1.2 times the van der Waals radii (1.32 Å for H, and at least 2.4 Å for metals) and no surface tensions. The values in a vacuum are on the same structures. There most ions with two or more negative charges don't bind their last electrons, which only the basis holds in. CCSD(T) is a composite estimate of its basis limit in a vacuum, with ωB97M-V's solvation energy added: Hartree–Fock in quadruple zeta, MP2's correlation extrapolated from triple and quadruple zeta (both by PySCF), and Psi4's DLPNO-CCSD(T) less its local MP2 in triple zeta, with its normal cut-offs, but for a tight one on pairs and looser ones on triples. The bases are jun-cc-pV(n+d)Z for H, B to F and Al to Cl, cc-pwCVnZ for the d block, and aug-cc-pwCVnZ less its highest diffuse shell for the heavier p block, with core potentials from Cu on. The d block's outer cores and the heavier p block's d shells are correlated, and other cores are frozen. On 14 small reactions of ours, the local approximation was 0.014 eV (0.6% of their mean size) from canonical CCSD(T) on average, and at most 0.04 eV (3%), and bound every complex a little too weakly.", "charges_and_bond_orders": "Charges, Wiberg's bond orders (both in intrinsic atomic orbitals) and frontier levels are ωB97M-V's in SMD. Atoms are numbered by their lines in that point's own structure, and angles are in degrees.", "free_energies": "A free energy adds to each method's energy the zero-point and thermal terms of a rigid rotor and harmonic oscillator, with Grimme's free-rotor entropy for soft modes, at 1 mol/L. Each state is the lowest arrangement that was found for it, with no symmetry number or entropy of conformers, so values are for one bond. Changes of conformer and of hydrogen bonds, the moves of protons away from an intermediate's centre or within the reactants' and products' complexes, and a metal's uptake of water are all taken to be fast.", "barriers_and_rates": "The barrier is the largest rise in free energy along the path, from the separate reactants, their complex, or any intermediate that is reached before that rise's top. B3LYP-D4, with estimated thermal terms, judges which minima off the path are so reached. But where such a minimum seemed deep enough to raise the barrier, and its way in lay within about 30 kJ/mol of that top, ωB97M-V at 25 °C settles it for all methods. Every method's barrier is along the path that is lowest by ωB97M-V, which needn't be its own lowest. Rates are Eyring's, with no tunnelling or recrossing. The continuum is that of pure water at 25 °C at every temperature, which is a rough stand-in for a hot or concentrated bath, and its own entropy is counted in the energy. Bringing molecules together costs a gas's entropy here, so a barrier from the separate reactants probably grows too fast with temperature, by roughly 15 kJ/mol in 100 K, and these rates give no reliable activation energy."}, "known_errors": "These calculations missed their check against measurements, in every method. On 31 measured rates of molecules in water, ωB97M-V's barriers are 13 kJ/mol (17%) off on average, which is over a hundredfold in rate. It orders 49 of 53 clearly different pairs of molecules' rates rightly, but its differences are about as far off as the measured ones are large. Against 19 etch rates of Si, Ge and their compounds, each taken as one site's barrier, it's 27 kJ/mol (30%) off, and orders only 16 of 21 clear pairs rightly, so it doesn't predict selectivities. Its 22 activation energies are 30 kJ/mol (51%) too low on average. No molecule tested an oxidation, fluoride's attack on Si, or any bond of Si or Ge but Si–O, and nothing tested HfO₂, ZrO₂, a low-k film or any III–V compound but AlN. For metals, ωB97M-V's barriers are 15 kJ/mol (29%) too low on average for eight exchanges on dissolved Al and Ga. Against nine etch rates of metals' oxides they are 44 (54%) too low, and order only 8 of 14 clear pairs rightly. In our own tests, three new searches in place of the one, with an earlier and less thorough way of following them up, moved 102 barriers by 4 kJ/mol (6%) on average, 13 of them by over 10, and by at most 26. Converging and vibrating the structures again in a triple-zeta basis on every atom moved 21 smaller cases' barriers by 1.2 kJ/mol (1.4%) on average, and by at most 4. The forces leave out the grid's response. Adding it, on a finer grid, moved 34 structures' free energies by 0.3 kJ/mol on average (0.4% of a typical barrier), and by at most 3.", "separate_reactants": {"about": "The zero of every level is the cluster alone at 1 mol/L, and the etchant together with its waters at 1 mol/L, each in the continuum. That leaves out the coming together of HF₂⁻ and NH₄⁺ from a dilute bath, whose free energy is +11 kJ/mol by ωB97M-V at 1 mol/L, from three waters round each. The cluster's form has NH₂(Ga)(Ga) and OH(Ga) in place of the named form's NH(Ga)(Ga) and OH₂(Ga), since none was found that is clearly lower by ωB97M-V. Its metal has taken up no more water there, so the other levels include any that it then binds.", "cluster": {"centre": "Ga6", "centre's_charge": 1.39, "centre's_neighbours": [{"atoms": "Ga6–N5", "group": "NH₂(Ga), which leaves", "length_ang": 1.963, "bond_order": 0.54, "charge": -0.96, "hydrogen_bonds_accepted": 0}, {"atoms": "Ga6–O7", "group": "OH₂", "length_ang": 1.975, "bond_order": 0.42, "charge": -0.71, "hydrogen_bonds_accepted": 0, "angle_from_the_leaving_atom": 96}, {"atoms": "Ga6–O8", "group": "OH", "length_ang": 1.833, "bond_order": 0.71, "charge": -0.95, "hydrogen_bonds_accepted": 0, "angle_from_the_leaving_atom": 109}, {"atoms": "Ga6–O9", "group": "OH", "length_ang": 1.825, "bond_order": 0.74, "charge": -0.92, "hydrogen_bonds_accepted": 0, "angle_from_the_leaving_atom": 119}], "highest_filled_eV": -10.765, "lowest_empty_eV": 0.337}, "etchant_with_its_waters": {"molecules": "HF₂⁻ + NH₄⁺ + 3 H₂O", "highest_filled_eV": -11.541}}, "mechanism": "binding first: the metal takes a new group, beside its waters or in place of one, and the bond breaks afterwards", "lowest_path_found": [{"point": "the reactants' complex", "molecules": "Ga₂H₁₀NO₆⁺ + 2 F⁻ + NH₄⁺ + 3 H₂O", "free_energy_at_25_C_kJ_per_mol": {"ωB97M-V": -7.4, "PBE0-D3(BJ)": -18.7, "r²SCAN-D4": -21.0, "LC-ωPBE-D3(BJ)": -10.7, "ωB97M-V in C-PCM": -4.0}, "energy_without_thermal_terms_by_ωB97M-V_kJ_per_mol": -85.8, "centre": "Ga6", "centre's_charge": 1.39, "centre's_neighbours": [{"atoms": "Ga6–N5", "group": "NH₂(Ga), which leaves", "length_ang": 1.952, "bond_order": 0.54, "charge": -0.96, "hydrogen_bonds_accepted": 0}, {"atoms": "Ga6–O7", "group": "OH", "length_ang": 1.845, "bond_order": 0.68, "charge": -0.87, "hydrogen_bonds_accepted": 1, "angle_from_the_leaving_atom": 110}, {"atoms": "Ga6–O8", "group": "OH₂", "length_ang": 1.915, "bond_order": 0.5, "charge": -0.75, "hydrogen_bonds_accepted": 0, "angle_from_the_leaving_atom": 105}, {"atoms": "Ga6–O9", "group": "OH", "length_ang": 1.849, "bond_order": 0.68, "charge": -0.88, "hydrogen_bonds_accepted": 1, "angle_from_the_leaving_atom": 114}]}, {"point": "saddle 1", "what": "Between the two ends of its descents, Ga6–F10 forms.", "unstable_mode_per_cm": "66i", "that_mode_mostly_changes": ["Ga6–F10"], "free_energy_at_25_C_kJ_per_mol": {"ωB97M-V": 0.0, "PBE0-D3(BJ)": 3.2, "r²SCAN-D4": -13.2, "LC-ωPBE-D3(BJ)": 4.0, "ωB97M-V in C-PCM": 0.1}, "energy_without_thermal_terms_by_ωB97M-V_kJ_per_mol": -87.9, "centre": "Ga6", "centre's_charge": 1.31, "centre's_neighbours": [{"atoms": "Ga6–N5", "group": "NH₂(Ga), which leaves", "length_ang": 1.983, "bond_order": 0.5, "charge": -0.94, "hydrogen_bonds_accepted": 0}, {"atoms": "Ga6–O7", "group": "OH", "length_ang": 1.899, "bond_order": 0.56, "charge": -0.85, "hydrogen_bonds_accepted": 2, "angle_from_the_leaving_atom": 99}, {"atoms": "Ga6–O9", "group": "OH", "length_ang": 1.845, "bond_order": 0.71, "charge": -0.93, "hydrogen_bonds_accepted": 0, "angle_from_the_leaving_atom": 118}, {"atoms": "Ga6–F10", "group": "F", "length_ang": 2.533, "bond_order": 0.15, "charge": -0.66, "hydrogen_bonds_accepted": 2, "angle_from_the_leaving_atom": 79}, {"atoms": "Ga6–O15", "group": "OH", "length_ang": 1.884, "bond_order": 0.58, "charge": -0.88, "hydrogen_bonds_accepted": 1, "angle_from_the_leaving_atom": 110}]}, {"point": "intermediate 1", "what": "an intermediate with the bond whole, and a new group other than water on the metal", "molecules": "Ga₂H₈NO₅F + F⁻ + NH₄⁺ + 4 H₂O", "free_energy_at_25_C_kJ_per_mol": {"ωB97M-V": -20.8, "PBE0-D3(BJ)": -30.5, "r²SCAN-D4": -30.9, "LC-ωPBE-D3(BJ)": -22.0, "ωB97M-V in C-PCM": -25.2}, "energy_without_thermal_terms_by_ωB97M-V_kJ_per_mol": -100.6, "centre": "Ga6", "centre's_charge": 1.38, "centre's_neighbours": [{"atoms": "Ga6–N5", "group": "NH₂(Ga), which leaves", "length_ang": 1.972, "bond_order": 0.51, "charge": -0.96, "hydrogen_bonds_accepted": 0}, {"atoms": "Ga6–O7", "group": "OH", "length_ang": 1.838, "bond_order": 0.68, "charge": -0.91, "hydrogen_bonds_accepted": 1, "angle_from_the_leaving_atom": 110}, {"atoms": "Ga6–O8", "group": "OH", "length_ang": 1.844, "bond_order": 0.66, "charge": -0.9, "hydrogen_bonds_accepted": 1, "angle_from_the_leaving_atom": 112}, {"atoms": "Ga6–F10", "group": "F", "length_ang": 1.839, "bond_order": 0.56, "charge": -0.65, "hydrogen_bonds_accepted": 0, "angle_from_the_leaving_atom": 104}]}, {"point": "saddle 2", "what": "Between the two ends of its descents, Ga6–F10 forms.", "unstable_mode_per_cm": "94i", "that_mode_mostly_changes": ["Ga6–F10"], "free_energy_at_25_C_kJ_per_mol": {"ωB97M-V": 0.1, "PBE0-D3(BJ)": -4.6, "r²SCAN-D4": -9.6, "LC-ωPBE-D3(BJ)": 4.0, "ωB97M-V in C-PCM": -2.4}, "energy_without_thermal_terms_by_ωB97M-V_kJ_per_mol": -85.7, "centre": "Ga6", "centre's_charge": 1.39, "centre's_neighbours": [{"atoms": "Ga6–N5", "group": "NH₂(Ga), which leaves", "length_ang": 1.95, "bond_order": 0.56, "charge": -0.96, "hydrogen_bonds_accepted": 0}, {"atoms": "Ga6–O8", "group": "OH₂", "length_ang": 1.936, "bond_order": 0.47, "charge": -0.72, "hydrogen_bonds_accepted": 0, "angle_from_the_leaving_atom": 105}, {"atoms": "Ga6–O9", "group": "OH", "length_ang": 1.82, "bond_order": 0.75, "charge": -0.94, "hydrogen_bonds_accepted": 0, "angle_from_the_leaving_atom": 124}, {"atoms": "Ga6–F10", "group": "F", "length_ang": 2.8, "bond_order": 0.1, "charge": -0.7, "hydrogen_bonds_accepted": 3, "angle_from_the_leaving_atom": 84}, {"atoms": "Ga6–F11", "group": "F", "length_ang": 1.848, "bond_order": 0.53, "charge": -0.62, "hydrogen_bonds_accepted": 1, "angle_from_the_leaving_atom": 103}]}, {"point": "intermediate 2", "what": "an intermediate with the bond whole, and a new group other than water on the metal", "molecules": "Ga₂H₈NO₅F₂⁻ + NH₄⁺ + 4 H₂O", "free_energy_at_25_C_kJ_per_mol": {"ωB97M-V": -39.4, "PBE0-D3(BJ)": -37.0, "r²SCAN-D4": -45.1, "LC-ωPBE-D3(BJ)": -31.9, "ωB97M-V in C-PCM": -48.8}, "energy_without_thermal_terms_by_ωB97M-V_kJ_per_mol": -123.0, "centre": "Ga6", "centre's_charge": 1.37, "centre's_neighbours": [{"atoms": "Ga6–N5", "group": "NH₂(Ga), which leaves", "length_ang": 1.983, "bond_order": 0.52, "charge": -0.95, "hydrogen_bonds_accepted": 0}, {"atoms": "Ga6–O8", "group": "OH₂", "length_ang": 2.088, "bond_order": 0.35, "charge": -0.72, "hydrogen_bonds_accepted": 0, "angle_from_the_leaving_atom": 86}, {"atoms": "Ga6–O9", "group": "OH", "length_ang": 1.879, "bond_order": 0.59, "charge": -0.84, "hydrogen_bonds_accepted": 2, "angle_from_the_leaving_atom": 129}, {"atoms": "Ga6–F10", "group": "F", "length_ang": 1.934, "bond_order": 0.43, "charge": -0.66, "hydrogen_bonds_accepted": 1, "angle_from_the_leaving_atom": 90}, {"atoms": "Ga6–F11", "group": "F", "length_ang": 1.839, "bond_order": 0.56, "charge": -0.65, "hydrogen_bonds_accepted": 0, "angle_from_the_leaving_atom": 115}]}, {"point": "saddle 3", "what": "Between the two ends of its descents, Ga6–N5 breaks.", "unstable_mode_per_cm": "120i", "that_mode_mostly_changes": ["N5–Ga6"], "free_energy_at_25_C_kJ_per_mol": {"ωB97M-V": 14.1, "PBE0-D3(BJ)": 12.5, "r²SCAN-D4": 8.0, "LC-ωPBE-D3(BJ)": 21.2, "ωB97M-V in C-PCM": -2.0}, "energy_without_thermal_terms_by_ωB97M-V_kJ_per_mol": -58.6, "centre": "Ga6", "centre's_charge": 1.42, "centre's_neighbours": [{"atoms": "Ga6–N5", "group": "NH₂(Ga), which leaves", "length_ang": 3.06, "bond_order": 0.09, "charge": -0.99, "hydrogen_bonds_accepted": 1}, {"atoms": "Ga6–O8", "group": "OH", "length_ang": 1.863, "bond_order": 0.58, "charge": -0.84, "hydrogen_bonds_accepted": 2, "angle_from_the_leaving_atom": 81}, {"atoms": "Ga6–O9", "group": "OH", "length_ang": 1.839, "bond_order": 0.66, "charge": -0.89, "hydrogen_bonds_accepted": 1, "angle_from_the_leaving_atom": 68}, {"atoms": "Ga6–F10", "group": "F", "length_ang": 1.835, "bond_order": 0.56, "charge": -0.65, "hydrogen_bonds_accepted": 0, "angle_from_the_leaving_atom": 173}, {"atoms": "Ga6–F11", "group": "F", "length_ang": 1.837, "bond_order": 0.53, "charge": -0.61, "hydrogen_bonds_accepted": 1, "angle_from_the_leaving_atom": 79}]}, {"point": "the products' complex", "molecules": "GaH₆NO₃ + GaH₄O₃F + F⁻ + NH₄⁺ + 3 H₂O", "free_energy_at_25_C_kJ_per_mol": {"ωB97M-V": -35.8, "PBE0-D3(BJ)": -43.3, "r²SCAN-D4": -45.4, "LC-ωPBE-D3(BJ)": -38.9, "ωB97M-V in C-PCM": -33.6}, "energy_without_thermal_terms_by_ωB97M-V_kJ_per_mol": -107.1, "centre": "Ga6", "centre's_charge": 1.43, "centre's_neighbours": [{"atoms": "Ga6–N5", "group": "NH₃(Ga), which leaves", "length_ang": 3.879, "bond_order": 0, "charge": -0.8, "hydrogen_bonds_accepted": 0}, {"atoms": "Ga6–O7", "group": "OH", "length_ang": 1.845, "bond_order": 0.63, "charge": -0.87, "hydrogen_bonds_accepted": 2}, {"atoms": "Ga6–O8", "group": "OH", "length_ang": 1.833, "bond_order": 0.69, "charge": -0.89, "hydrogen_bonds_accepted": 1}, {"atoms": "Ga6–O9", "group": "OH₂", "length_ang": 1.898, "bond_order": 0.51, "charge": -0.75, "hydrogen_bonds_accepted": 0}, {"atoms": "Ga6–F10", "group": "F", "length_ang": 1.832, "bond_order": 0.56, "charge": -0.61, "hydrogen_bonds_accepted": 1}]}], "barrier": {"at_25_C_kJ_per_mol": {"ωB97M-V": 68.8, "PBE0-D3(BJ)": 53.4, "r²SCAN-D4": 66.3, "LC-ωPBE-D3(BJ)": 61.5, "ωB97M-V in C-PCM": 57.0}, "range_over_the_methods_kJ_per_mol": 15.4, "that_range_as_percent_of_ωB97M-V's_barrier": 22, "by_ωB97M-V_it_runs": "from intermediate 3, a side well that is reached more easily than that top, to saddle 3", "its_parts_by_ωB97M-V_kJ_per_mol": {"energy_in_a_vacuum": 70.9, "the_continuum": 12.8, "zero_point_energy": -10.6, "thermal_enthalpy": 1.8, "minus_T_times_entropy": -6.1}, "the_same_rise_by_the_structures'_B3LYP-D4_kJ_per_mol": 55.3}, "rates": [{"celsius": 25, "barrier_by_ωB97M-V_kJ_per_mol": 68.8, "log10_of_the_rate_per_second_with_1_mol_per_L_of_etchant_with_its_parts_together": {"ωB97M-V": 0.7, "PBE0-D3(BJ)": 3.4, "r²SCAN-D4": 1.2, "LC-ωPBE-D3(BJ)": 2.0, "ωB97M-V in C-PCM": 2.8}}, {"celsius": 80, "barrier_by_ωB97M-V_kJ_per_mol": 68.3, "log10_of_the_rate_per_second_with_1_mol_per_L_of_etchant_with_its_parts_together": {"ωB97M-V": 2.8, "PBE0-D3(BJ)": 5.0, "r²SCAN-D4": 3.1, "LC-ωPBE-D3(BJ)": 3.8, "ωB97M-V in C-PCM": 4.5}}], "another_path": {"mechanism": "binding first: the metal takes a new group, beside its waters or in place of one, and the bond breaks afterwards", "points": ["the reactants' complex", "saddle 1", "intermediate 1", {"point": "saddle 4", "what": "Between the two ends of its descents, Ga6–N5 breaks.", "unstable_mode_per_cm": "96i", "that_mode_mostly_changes": ["N5–Ga6"], "free_energy_at_25_C_kJ_per_mol": {"ωB97M-V": 28.6, "PBE0-D3(BJ)": 23.4, "r²SCAN-D4": 17.0, "LC-ωPBE-D3(BJ)": 33.3, "ωB97M-V in C-PCM": 18.5}, "energy_without_thermal_terms_by_ωB97M-V_kJ_per_mol": -51.5, "centre": "Ga6", "centre's_charge": 1.36, "centre's_neighbours": [{"atoms": "Ga6–N5", "group": "NH₂(Ga), which leaves", "length_ang": 2.858, "bond_order": 0.13, "charge": -0.97, "hydrogen_bonds_accepted": 0}, {"atoms": "Ga6–O7", "group": "OH", "length_ang": 1.843, "bond_order": 0.7, "charge": -0.93, "hydrogen_bonds_accepted": 0, "angle_from_the_leaving_atom": 77}, {"atoms": "Ga6–O8", "group": "OH", "length_ang": 1.881, "bond_order": 0.56, "charge": -0.83, "hydrogen_bonds_accepted": 2, "angle_from_the_leaving_atom": 83}, {"atoms": "Ga6–O9", "group": "OH", "length_ang": 1.876, "bond_order": 0.57, "charge": -0.84, "hydrogen_bonds_accepted": 2, "angle_from_the_leaving_atom": 82}, {"atoms": "Ga6–F10", "group": "F", "length_ang": 1.866, "bond_order": 0.52, "charge": -0.67, "hydrogen_bonds_accepted": 0, "angle_from_the_leaving_atom": 175}]}, "the products' complex"], "barrier_at_25_C_kJ_per_mol": {"ωB97M-V": 83.4, "PBE0-D3(BJ)": 64.3, "r²SCAN-D4": 75.3, "LC-ωPBE-D3(BJ)": 73.7, "ωB97M-V in C-PCM": 77.5}}, "other_minima": [{"point": "intermediate 3", "what": "an intermediate with the bond whole, and a new group other than water on the metal", "molecules": "Ga₂H₁₂N₂O₅F₂ + 4 H₂O", "free_energy_at_25_C_kJ_per_mol": {"ωB97M-V": -54.8, "PBE0-D3(BJ)": -40.9, "r²SCAN-D4": -58.3, "LC-ωPBE-D3(BJ)": -40.3, "ωB97M-V in C-PCM": -59.0}, "energy_without_thermal_terms_by_ωB97M-V_kJ_per_mol": -142.3, "centre": "Ga6", "centre's_charge": 1.32, "centre's_neighbours": [{"atoms": "Ga6–N5", "group": "NH₂(Ga), which leaves", "length_ang": 2.04, "bond_order": 0.47, "charge": -0.94, "hydrogen_bonds_accepted": 0}, {"atoms": "Ga6–O8", "group": "OH₂", "length_ang": 2.038, "bond_order": 0.39, "charge": -0.72, "hydrogen_bonds_accepted": 0, "angle_from_the_leaving_atom": 96}, {"atoms": "Ga6–O9", "group": "OH₂", "length_ang": 2.098, "bond_order": 0.34, "charge": -0.71, "hydrogen_bonds_accepted": 0, "angle_from_the_leaving_atom": 87}, {"atoms": "Ga6–F10", "group": "F", "length_ang": 1.907, "bond_order": 0.46, "charge": -0.64, "hydrogen_bonds_accepted": 1, "angle_from_the_leaving_atom": 92}, {"atoms": "Ga6–F11", "group": "F", "length_ang": 1.927, "bond_order": 0.45, "charge": -0.64, "hydrogen_bonds_accepted": 1, "angle_from_the_leaving_atom": 173}, {"atoms": "Ga6–N12", "group": "NH₃", "length_ang": 2.083, "bond_order": 0.41, "charge": -0.77, "hydrogen_bonds_accepted": 0, "angle_from_the_leaving_atom": 92}]}], "ways_into_side_wells": [{"from": "intermediate 2", "to": "intermediate 3", "point": "saddle 5", "what": "Between the two ends of its descents, Ga6–N12 forms.", "unstable_mode_per_cm": "158i", "that_mode_mostly_changes": ["Ga6–N12"], "free_energy_at_25_C_kJ_per_mol": {"ωB97M-V": 7.5, "PBE0-D3(BJ)": 17.5, "r²SCAN-D4": 5.9, "LC-ωPBE-D3(BJ)": 20.2, "ωB97M-V in C-PCM": 3.9}, "energy_without_thermal_terms_by_ωB97M-V_kJ_per_mol": -70.5, "centre": "Ga6", "centre's_charge": 1.36, "centre's_neighbours": [{"atoms": "Ga6–N5", "group": "NH₂(Ga), which leaves", "length_ang": 1.976, "bond_order": 0.53, "charge": -0.94, "hydrogen_bonds_accepted": 0}, {"atoms": "Ga6–O8", "group": "OH₂", "length_ang": 2.015, "bond_order": 0.4, "charge": -0.71, "hydrogen_bonds_accepted": 0, "angle_from_the_leaving_atom": 102}, {"atoms": "Ga6–O9", "group": "OH₂", "length_ang": 2.01, "bond_order": 0.39, "charge": -0.71, "hydrogen_bonds_accepted": 0, "angle_from_the_leaving_atom": 99}, {"atoms": "Ga6–F10", "group": "F", "length_ang": 1.882, "bond_order": 0.49, "charge": -0.62, "hydrogen_bonds_accepted": 1, "angle_from_the_leaving_atom": 102}, {"atoms": "Ga6–F11", "group": "F", "length_ang": 1.856, "bond_order": 0.54, "charge": -0.66, "hydrogen_bonds_accepted": 0, "angle_from_the_leaving_atom": 105}, {"atoms": "Ga6–N12", "group": "NH₃", "length_ang": 2.916, "bond_order": 0.11, "charge": -0.83, "hydrogen_bonds_accepted": 1, "angle_from_the_leaving_atom": 165}]}], "net_reaction": {"about": "That bond's reaction with the neutral reagent, between separate molecules in the continuum with no explicit water, each at 1 mol/L but for water, which is pure. The form of [OH][Ga]([OH])(<-[OH2])[NH][Ga]([OH])([OH])<-[OH2] that is used has NH₂(Ga)(Ga) and OH(Ga) in place of the named form's NH(Ga)(Ga) and OH₂(Ga), since none was found that is clearly lower by ωB97M-V. The form of [NH2][Ga]([OH])([OH])<-[OH2] that is used has NH₃(Ga) and OH(Ga) in place of the named form's NH₂(Ga) and OH₂(Ga), since none was found that is clearly lower by ωB97M-V. Against eight measured equilibria, ωB97M-V's net reactions are 28 kJ/mol (109%) too favourable for the four in which HF replaces a borate's OH, and 6 (47%) off on average for the rest. Against the NBS tables (Wagman et al., J. Phys. Chem. Ref. Data 11, Suppl. 2, 1982), ωB97M-V in SMD hydrates a lone HF 14 kJ/mol (43%) too weakly, and a water 4 kJ/mol (16%) too strongly, which by itself makes the side with HF too high.", "smiles": "F + [OH][Ga]([OH])(<-[OH2])[NH][Ga]([OH])([OH])<-[OH2] >> [NH2][Ga]([OH])([OH])<-[OH2] + [OH][Ga]([OH])(<-[OH2])[F]", "free_energy_at_25_C_kJ_per_mol": {"ωB97M-V": -54.0, "PBE0-D3(BJ)": -46.7, "r²SCAN-D4": -50.9, "LC-ωPBE-D3(BJ)": -52.5, "CCSD(T)": -53.6, "ωB97M-V in C-PCM": -43.9}, "energy_without_thermal_terms_by_ωB97M-V_kJ_per_mol": -31.6}, "starts_in_the_search": 9672, "series": ["M(OH)₂(H₂O)–NHM(OH)₂(H₂O), in which what changes is the element M", "Ga(OH)₂(H₂O)–NHGa(OH)₂(H₂O) with each etchant"], "structures_ang": {"the separate cluster": ["O -0.517 -1.581 -1.218", "Ga 0.485 -1.435 0.378", "O -0.716 -1.233 1.777", "O 1.844 -2.663 0.526", "N 1.234 0.393 0.251", "Ga -0.198 1.701 -0.057", "O -0.881 0.864 -1.710", "O -1.450 1.530 1.270", "O 0.253 3.384 -0.599", "H -0.039 -2.058 -1.913", "H -1.351 -1.961 1.838", "H 1.505 -3.556 0.693", "H -1.798 1.090 -1.943", "H 1.934 0.441 -0.496", "H -0.809 -0.175 -1.631", "H -1.407 0.604 1.590", "H 0.181 4.025 0.124", "H 1.729 0.631 1.117"], "the reactants' complex": ["O 0.542 -1.158 2.444", "Ga -1.183 -1.347 1.592", "O -1.558 -3.139 1.508", "O -2.286 -0.212 2.546", "N -1.060 -0.665 -0.232", "Ga 0.640 -0.725 -1.190", "O 1.539 -2.289 -0.804", "O 1.612 0.800 -0.557", "O 0.483 -0.428 -3.008", "F 0.739 2.949 -1.388", "F 1.573 1.033 1.929", "N -0.303 2.109 -3.661", "O 2.222 -2.981 1.649", "O -0.834 2.136 2.491", "O -1.578 2.287 -0.194", "H 1.200 -1.889 2.208", "H -1.705 -3.523 2.385", "H -2.463 -0.544 3.439", "H 1.273 1.708 -0.926", "H -1.350 0.332 -0.234", "H 2.216 -2.487 -1.468", "H 1.625 0.895 0.463", "H 1.003 -0.257 2.265", "H 0.096 -1.191 -3.465", "H -1.378 1.322 2.623", "H -1.318 2.247 -3.698", "H 0.116 2.474 -4.521", "H 0.101 2.591 -2.812", "H -0.080 1.085 -3.547", "H 1.901 -3.879 1.821", "H 2.008 -2.798 0.688", "H -1.760 -1.162 -0.794", "H 0.075 1.794 2.324", "H -1.357 2.320 0.766", "H -0.752 2.592 -0.638"], "saddle 1": ["O 1.292 -0.875 1.990", "Ga -0.712 -0.447 1.662", "O -1.278 -1.278 3.198", "O -0.250 1.453 1.678", "N -0.684 -1.154 -0.164", "Ga -0.401 0.218 -1.566", "O 1.479 0.052 -1.775", "O -3.549 -1.998 -1.426", "O -1.073 -0.102 -3.253", "F -2.876 0.519 -1.118", "F 2.181 1.507 2.309", "N 2.856 1.899 -0.250", "O 2.637 -1.715 -0.153", "O -2.661 0.236 1.346", "O -0.526 1.947 -0.827", "H 1.782 -1.259 1.205", "H -0.533 -1.709 3.642", "H -0.334 1.781 0.709", "H -3.163 -2.281 -2.268", "H -1.570 -1.634 -0.358", "H 1.761 0.093 -2.701", "H -3.352 -1.026 -1.376", "H 1.773 -0.020 2.198", "H 0.715 1.596 1.957", "H -3.332 -0.397 1.645", "H 2.590 2.851 -0.522", "H 3.863 1.786 -0.400", "H 2.630 1.752 0.770", "H 2.330 1.206 -0.849", "H 2.446 -2.620 -0.442", "H 2.235 -1.120 -0.846", "H 0.050 -1.862 -0.259", "H -2.831 0.390 0.346", "H -2.034 0.016 -3.215", "H -1.463 2.193 -0.888"], "intermediate 1": ["O 0.921 -0.242 -2.887", "Ga -0.346 0.418 -1.716", "O -1.790 1.361 -2.362", "O -0.987 -1.211 -0.952", "N 0.478 1.593 -0.388", "Ga -0.044 1.488 1.510", "O 0.908 0.169 2.366", "O -1.875 1.405 1.707", "O -3.090 2.708 -0.418", "F 0.581 3.065 2.221", "F 0.580 -2.955 -0.252", "N 2.695 -1.561 -1.106", "O -0.284 -2.355 2.189", "O -2.563 -1.052 1.132", "O 3.270 0.126 1.097", "H 1.289 0.454 -3.452", "H -2.352 0.839 -2.954", "H -1.657 -1.144 -0.202", "H -0.305 -1.954 -0.685", "H 0.322 2.558 -0.701", "H 0.483 -0.720 2.314", "H -2.319 1.936 1.003", "H -2.843 3.639 -0.517", "H -2.638 2.238 -1.169", "H 1.494 1.454 -0.430", "H 3.501 -2.065 -1.485", "H 2.227 -1.007 -1.856", "H 2.997 -0.932 -0.328", "H 1.975 -2.230 -0.737", "H 0.089 -2.654 1.323", "H -1.177 -2.032 1.954", "H -2.397 -0.095 1.403", "H -3.522 -1.166 1.055", "H 2.421 0.106 1.623", "H 3.959 -0.182 1.703"], "saddle 2": ["O 0.352 -0.860 1.442", "Ga 0.771 -1.408 -0.306", "O -0.218 -2.870 -0.874", "O 2.608 -1.641 -0.357", "N 0.188 0.114 -1.416", "Ga 0.366 1.917 -0.696", "O -2.845 -2.437 -0.601", "O 0.598 1.690 1.213", "O -0.694 3.319 -1.171", "F -2.330 1.605 -0.007", "F 2.055 2.428 -1.243", "N -2.433 -0.519 1.505", "O -2.781 -0.005 -2.026", "O 3.038 1.983 2.068", "O 3.914 0.742 -0.175", "H 0.887 -1.295 2.122", "H 0.092 -3.696 -0.474", "H 2.893 -2.138 -1.138", "H -0.795 -0.031 -1.704", "H 0.733 0.086 -2.285", "H -1.887 -2.695 -0.710", "H 0.483 0.702 1.444", "H -1.571 3.027 -0.847", "H 3.407 2.879 2.062", "H -3.368 -3.221 -0.823", "H -2.461 0.394 0.959", "H -2.803 -1.277 0.905", "H -1.433 -0.729 1.704", "H -2.972 -0.454 2.372", "H -2.907 -0.873 -1.588", "H -2.696 0.642 -1.278", "H 3.333 1.338 -0.693", "H 3.476 1.510 1.309", "H 1.530 1.917 1.549", "H 3.471 -0.144 -0.240"], "intermediate 2": ["O 0.203 1.069 -2.434", "Ga -0.234 -0.740 -2.383", "O -0.415 -1.544 -4.034", "O -1.723 -1.009 -1.264", "N 1.223 -1.626 -1.410", "Ga 1.641 -1.101 0.455", "O -0.175 2.320 -0.041", "O -0.316 -1.666 0.914", "O 1.391 0.551 1.315", "F 3.410 -0.548 -0.097", "F 2.255 -2.467 1.522", "N -2.537 0.956 0.532", "O 2.956 1.364 -2.007", "O 0.441 0.921 3.784", "O -1.684 -0.460 2.913", "H -0.123 1.508 -3.234", "H -1.078 -1.100 -4.583", "H -2.332 -1.675 -1.617", "H 2.090 -1.534 -1.948", "H 1.010 -2.630 -1.403", "H 0.394 1.710 0.494", "H -0.940 -1.506 0.151", "H 2.242 1.014 1.280", "H 0.839 0.808 2.875", "H -0.076 1.958 -0.956", "H -1.740 1.623 0.381", "H -2.436 0.517 1.466", "H -2.436 0.213 -0.197", "H -3.440 1.432 0.454", "H 3.160 0.692 -1.322", "H 1.991 1.268 -2.173", "H -0.985 0.075 3.377", "H 0.300 1.874 3.886", "H -0.760 -1.267 1.708", "H -2.117 -0.998 3.593"], "saddle 3": ["O 0.985 -0.557 1.593", "Ga 0.713 -1.804 0.100", "O -0.491 -3.033 0.814", "O 2.407 -2.489 -0.249", "N -0.001 -0.858 -1.362", "Ga 0.407 2.143 -0.921", "O 3.536 -0.119 2.126", "O -0.050 1.662 0.819", "O -0.802 1.817 -2.269", "F 0.583 3.969 -0.878", "F 2.119 1.602 -1.311", "N -2.719 0.730 0.786", "O -2.964 -2.065 0.467", "O -3.343 2.312 -1.498", "O 3.951 -0.269 -0.547", "H 1.946 -0.393 1.841", "H -0.285 -3.270 1.730", "H 2.761 -2.990 0.501", "H -0.938 -1.210 -1.576", "H 0.564 -1.023 -2.198", "H 3.824 -0.079 1.175", "H 0.593 0.350 1.349", "H -0.814 0.843 -2.314", "H -2.421 2.168 -1.846", "H 3.699 0.766 2.486", "H -2.792 -0.303 0.636", "H -1.720 1.019 0.887", "H -3.110 1.244 -0.033", "H -3.237 0.988 1.631", "H -3.224 -2.336 -0.426", "H -2.059 -2.464 0.606", "H 3.304 0.399 -0.860", "H -3.933 1.970 -2.186", "H 0.077 2.396 1.440", "H 3.433 -1.116 -0.517"], "the products' complex": ["O -1.579 -1.556 -3.320", "Ga -0.970 -1.260 -1.606", "O -0.472 -2.800 -0.679", "O -2.131 -0.279 -0.523", "N 0.610 -0.102 -1.826", "Ga 0.372 0.892 1.916", "O 1.725 0.292 0.815", "O -0.231 -0.472 2.983", "O -1.073 1.563 0.885", "F 0.944 2.348 2.871", "F -0.637 3.521 -0.507", "N 1.828 -2.465 0.806", "O -1.553 -2.661 1.889", "O -0.276 2.459 -2.852", "O 1.495 4.281 0.901", "H -2.371 -2.113 -3.332", "H -0.551 -3.605 -1.212", "H -2.611 -0.854 0.092", "H -0.858 -0.150 3.649", "H 1.074 0.081 -0.916", "H 2.523 0.841 0.859", "H 1.303 -0.525 -2.450", "H -0.887 2.400 0.288", "H -1.515 0.837 0.305", "H -1.151 2.346 -3.252", "H 1.703 -2.854 1.746", "H 2.673 -2.867 0.388", "H 0.986 -2.690 0.214", "H 1.913 -1.419 0.862", "H -1.214 -2.763 0.973", "H -1.074 -1.877 2.244", "H 0.334 0.814 -2.234", "H -0.447 2.905 -1.978", "H 1.401 3.685 1.667", "H 0.719 4.047 0.335"], "saddle 4": ["O -1.623 -0.940 0.194", "Ga -0.749 -0.286 1.789", "O 0.347 1.179 1.182", "O -1.997 0.587 2.821", "N 0.475 -1.643 2.194", "Ga 2.035 -1.907 -0.186", "O 2.814 -3.129 0.952", "O 2.288 -0.058 0.053", "O 0.341 -2.176 -0.944", "F 3.120 -2.199 -1.676", "F -2.283 0.758 -1.480", "N -0.152 -0.147 -2.864", "O 2.093 1.462 -2.188", "O -2.731 3.046 1.961", "O -1.114 2.748 -0.259", "H -0.927 -1.500 -0.292", "H -0.146 1.833 0.573", "H -2.685 -0.001 3.167", "H 2.253 0.909 -1.380", "H 1.050 -1.417 3.008", "H 2.340 -3.097 1.795", "H 1.148 0.778 0.695", "H -1.947 -0.226 -0.478", "H 0.203 -3.101 -1.197", "H -3.681 3.048 1.772", "H 3.111 0.124 0.533", "H 0.066 -1.007 -2.316", "H -1.017 0.279 -2.448", "H -0.300 -0.377 -3.850", "H 0.652 0.510 -2.762", "H 2.871 1.324 -2.748", "H 0.015 -2.533 2.396", "H -2.535 2.132 2.300", "H -1.742 2.976 0.469", "H -1.593 2.052 -0.784"], "intermediate 3": ["O -0.542 -2.223 -1.633", "Ga -1.051 -0.493 -2.151", "O -0.639 -0.233 -3.945", "O -2.808 -0.259 -1.577", "N -0.042 0.880 -1.207", "Ga 1.227 0.420 0.323", "O -1.301 -1.785 2.543", "O 0.559 -1.486 0.592", "O -0.250 1.157 1.619", "F 2.533 -0.263 -0.886", "F 2.291 0.109 1.899", "N 2.080 2.320 0.270", "O 0.591 -0.144 3.885", "O 2.185 -0.413 -3.594", "O -2.675 0.157 1.054", "H 0.109 -2.597 -2.244", "H -0.976 -0.947 -4.507", "H -3.376 -1.008 -1.812", "H -0.704 1.586 -0.872", "H 0.526 1.363 -1.910", "H -1.924 -1.151 2.127", "H -0.114 -1.621 1.312", "H -1.171 0.849 1.395", "H 1.221 -0.359 -3.778", "H -0.799 -1.256 3.195", "H 1.439 3.041 0.612", "H -0.089 0.847 2.540", "H 2.367 2.595 -0.674", "H 2.914 2.354 0.861", "H 1.391 -0.126 3.303", "H 0.842 0.283 4.717", "H -3.452 0.663 1.334", "H 2.265 -0.364 -2.616", "H 0.160 -1.882 -0.249", "H -2.789 -0.014 0.073"], "saddle 5": ["O -0.655 -1.594 -1.302", "Ga -1.259 0.098 -1.856", "O -1.327 0.250 -3.703", "O -2.814 0.592 -0.971", "N 0.157 1.317 -1.260", "Ga 1.188 0.945 0.385", "O -1.285 -1.329 2.927", "O 0.484 -0.866 0.917", "O -0.064 1.777 1.720", "F 2.667 -0.014 -0.277", "F 2.265 2.438 0.617", "N 2.042 0.555 3.145", "O 1.356 -0.019 -4.382", "O 1.947 -1.735 -2.226", "O -2.492 0.863 1.670", "H -1.330 -2.287 -1.324", "H -1.894 -0.423 -4.109", "H -3.579 0.063 -1.240", "H -0.251 2.252 -1.159", "H 0.829 1.399 -2.031", "H -1.014 -1.093 3.829", "H -0.143 -0.946 1.681", "H -1.018 1.421 1.725", "H 2.305 -1.139 -1.531", "H -1.524 -2.268 2.970", "H 1.649 -0.147 3.777", "H 0.390 1.474 2.539", "H 2.443 1.288 3.734", "H 2.834 0.103 2.682", "H 1.638 -0.619 -3.655", "H 0.388 0.086 -4.227", "H -2.656 0.704 0.699", "H 1.004 -1.837 -1.958", "H 0.027 -1.296 0.126", "H -2.310 -0.014 2.065"]}, "run_times": ["search by a learned potential (OrbMol-v2) plus a model of solvation (35 atoms): 1,185 s on 32 vCPUs (AMD EPYC).", "convergence of saddles, with the descents to their ends, by B3LYP-D4 in C-PCM water, in PySCF, 7 runs (35 atoms): 734 to 1,666 s each on 16 vCPUs (AMD EPYC, Intel Xeon).", "relaxation of the lowest candidates by B3LYP-D4 in C-PCM water, in PySCF, 5 runs (35 atoms): 550 to 1,039 s each on 16 vCPUs (AMD EPYC, Intel Xeon).", "search by a learned potential (OrbMol-v2) plus a model of solvation, 10 runs (11 to 35 atoms): 32 to 1,914 s each on 16 vCPUs (AMD EPYC, Intel Xeon).", "vibrations by B3LYP-D4 in C-PCM water, in PySCF, 10 runs (35 atoms): 1,324 to 2,793 s each on 32 vCPUs (AMD EPYC, Intel Xeon).", "def2-TZVPD single points in PySCF, in four functionals in SMD water, and in ωB97M-V also in C-PCM and a vacuum, 12 runs (35 atoms): 1,163 to 1,741 s each on 8 vCPUs (AMD EPYC, Intel Xeon).", "relaxation of the lowest candidates by B3LYP-D4 in C-PCM water, in PySCF (18 atoms): 242 s on 8 vCPUs (Intel Xeon).", "vibrations by B3LYP-D4 in C-PCM water, in PySCF, 3 runs (17 to 18 atoms): 160 to 504 s each on 16 vCPUs (AMD EPYC).", "relaxation of the lowest candidates by B3LYP-D4 in C-PCM water, in PySCF, 6 runs (2 to 17 atoms): 12 to 290 s each on 4 vCPUs (AMD EPYC, Intel Xeon).", "def2-TZVPD single points in PySCF, in four functionals in SMD water, and in ωB97M-V also in C-PCM and a vacuum, 6 runs (2 to 18 atoms): 11 to 418 s each on 4 vCPUs (AMD EPYC).", "search by a learned potential (OrbMol-v2) plus a model of solvation, 2 runs (2 to 9 atoms): 11 to 130 s each on 4 vCPUs (AMD EPYC).", "vibrations by B3LYP-D4 in C-PCM water, in PySCF, 3 runs (2 to 11 atoms): 7 to 186 s each on 4 vCPUs (AMD EPYC)."]}